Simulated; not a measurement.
{"formula": "Na2Ag2HgCl6", "space_group": "C2/m", "property": "refractive index and optical absorption", "method": {"name": "r²SCAN+rVV10 by independent particles, moved to HSE06's gap, without excitons, local fields, phonons or spin–orbit coupling", "program": "dft", "known_error": "In our tests on 54 crystals with direct gaps over 1.2 eV, it missed the refractive index measured below the gap by 3% on average, while Abbe numbers were about a quarter too high, and absorption near the edge was often only half the measured."}, "notes": ["If p, d or f levels of Hg form a band edge, spin–orbit coupling mixes them, which can brighten a weak or forbidden transition, though not one that parity forbids, and can shrink the spread between polarisations.", "The onsets share the error of HSE06's gap. In our tests on 80 compounds of Cu or Ag, HSE06 missed the measured gap by 0.35 eV on average, and was usually too narrow.", "The remaining notes are on the crystal's structure and ground state.", "r²SCAN+rVV10 puts Cu's and Ag's filled d levels too high, so such a compound's gap is typically 1 to 2 eV too narrow, and can close."], "values": {"refractive_index_at_long_wavelengths": 1.92, "electronic_permittivity": 3.7, "refractive_index_at_589_nm": 1.99, "refractive_index_at_589_nm_by_polarisation": {"at 32° from a": 1.93, "along b": 2.02, "at 50° from c": 2.03}, "birefringence_at_long_wavelengths": 0.054, "birefringence_at_589_nm": 0.094, "abbe_number": 16, "onset_of_direct_absorption_at_1_per_μm_eV": 3.36, "onset_above_band_gap_eV": 0.44, "onset_of_direct_absorption_at_10_per_μm_eV": 3.67, "direct_absorption_at_589_nm_per_μm": 0, "efficiency_of_an_ideal_solar_cell_0.5_μm_thick_by_direct_absorption_percent": 1.8}, "structure": {"cell": {"a": 6.768, "b": 11.826, "c": 6.648, "beta": 108.89}, "sites": [["Na", "4g", 0, 0.3346, 0], ["Ag", "4h", 0, 0.1724, 0.5], ["Hg", "2a", 0, 0, 0], ["Cl", "4i", 0.2356, 0, 0.7594], ["Cl", "8j", 0.2408, 0.167, 0.2491]], "relaxed_in": "r²SCAN+rVV10", "starting_structure": "a calculated one from the Alexandria database"}, "ground_state": {"method": "r²SCAN+rVV10", "program": "dft", "energy_above_hull_meV_per_atom": 19, "magnetic_order": "none"}, "notes_on_the_results": {"notes": ["Every transition is moved up by 0.96 eV, which makes the least direct gap 3.09 eV, as in HSE06. The band gap in HSE06 is 2.93 eV, and without phonons nothing is absorbed between the two.", "The transition across r²SCAN+rVV10's least direct gap, at Γ, is forbidden or nearly so: its Kane energy 2|p|²/m is under 0.01 eV. The first transition at that point whose mean Kane energy is 1 eV or more lies 1.58 eV higher.", "Some polarisation reaches 1 per μm at 3.31 eV, and at 3.62 eV all of them do, a spread of 0.31 eV. The first polarisation lies along b and the last at 33° from c, 90° apart.", "Up to 10 eV, the mean ε₂, smoothed by 0.1 eV, has peaks of 3.7 at 3.9 eV, 1.2 at 5.1 eV, 1.9 at 6.0 eV and 4.1 at 7.4 eV.", "Sunlight (AM1.5G) offers 2.3 mA/cm² above the band gap of 2.93 eV, of which a film 500 nm thick on a mirror, with no reflection at its front, absorbs 0.8 by direct transitions. With only the radiative loss of a perfect absorber with that gap, a film's efficiency would be 1.8%."]}, "run_times": {"this_property": ["HSE06 single point with band energies (11 atoms, 36 k-points, bands at 5 k-points): 9 s on 16 vCPUs (AMD EPYC).", "r²SCAN+rVV10 single point with independent-particle optics (11 atoms, 80 k-points, 107 bands, k·p interpolation between the k-points): 67 s on 4 vCPUs (Intel Xeon).", "r²SCAN+rVV10 single point with independent-particle optics (11 atoms, 80 k-points, 1 k-point for the optics, 19 empty bands): 48 s on 4 vCPUs (Intel Xeon).", "Together these used 10 vCPU-minutes."]}}